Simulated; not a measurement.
{"formula": "Sr2HoReO6", "space_group": "Fm-3m", "property": "magnetic moments under pressure", "method": {"name": "r²SCAN, from cells of slightly less and more volume with the shape and atoms relaxed, at 0 K", "program": "our DFT code", "known_error": "In our tests of r²SCAN on three strongly magnetic metals, the net moment's fall with pressure was within 12% of the measured one in two of them, but three times too small in YFe₂, and in 29 crystals whose d ln m/d ln V was 1 or more, another meta-GGA found no magnetic order in half, and typically differed by a factor of two in the rest; none of those tests used our PAW files with 4f in the core."}, "notes": ["The values leave out spin–orbit coupling.", "The remaining notes are on the crystal's structure and ground state.", "Ho is calculated as trivalent, with its 4f electrons held in the core, so their moment and levels are left out. Its PAW file is pslibrary's, regenerated with an added f projector that was set by agreement with VASP.", "Without a U, r²SCAN can turn an insulating oxide or halide with moments into a metal.", "The ground state's values with spin–orbit coupling are our DFT code's without it, plus the changes that VASP finds in r²SCAN, since our DFT code can't add it with our PAW files that hold 4f electrons in the core.", "The magnetic orders were compared without spin–orbit coupling, which is strong on Re, and can change which is lowest.", "r²SCAN can give a metal moments that are too large, or that the real one lacks, and can choose the wrong order."], "caution": "Some of these results are doubtful; see the notes after them.", "values": {"log_moment_slope_with_log_volume": 0.08, "hydrostatic_bulk_modulus_GPa": 163}, "structure": {"cell": {"a": 8.247}, "sites": [["Sr", "8c", 0.25, 0.25, 0.25], ["Ho", "4a", 0, 0, 0], ["Re", "4b", 0.5, 0.5, 0.5], ["O", "24e", 0.2639, 0, 0]], "relaxed_in": "r²SCAN", "starting_structure": "a calculated one from the Materials Project"}, "ground_state": {"method": "r²SCAN", "program": "our DFT code", "energy_above_hull_meV_per_atom": 52, "magnetic_order_without_4f_moments": "ferromagnetic"}, "notes_on_the_results": {"notes": ["With 2% less and more volume (steps of 0.02 in ln V), and the shape and atoms relaxed, in the same magnetic order, the pressure changes by +3.40 and −3.11 GPa, which is a bulk modulus of 163 GPa.", "The integral of the spin density's size, which is 0.21 μB per atom, changes by −0.15% when squeezed and by +0.16% when stretched, so d ln m/d ln V is 0.08. The net moment doesn't change.", "Its elastic constants didn't settle whether the structure is mechanically stable, and these results are for it with its symmetry kept.", "The remaining notes are on the crystal's structure and ground state.", "Spin–orbit coupling takes the ground state's density of states at the Fermi level from 0.34 to 0.26 per eV per atom."]}, "run_times": {"this_property": ["Our DFT code, r²SCAN relaxation in a fixed cell, 7 runs (10 atoms, 600 k-points, spin-polarised): from 14 s (1 step) to 21 s (3 steps) on 16 vCPUs (AMD EPYC), summing to 1.9 min."]}}